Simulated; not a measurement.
{"formula": "PdAg3Au2", "space_group": "P6/mmm", "property": "Bader charges", "method": {"name": "r²SCAN, with Bader's analysis of the density", "program": "our DFT code", "known_error": "In our tests on over 100 crystals, our DFT code's and VASP's mean charges of an element differed by 0.01 e in the median, and by about 0.3 e at most, in perchlorates, where our DFT code's match a calculation with all the electrons."}, "notes": ["Sites are numbered by element in the order of the structure's list, and are given only where an element's atoms differ by 0.05 e or more.", "A Bader charge is not an oxidation state: in a salt it's usually smaller, and in an alloy it also counts how the atoms share the space.", "Our own script averages the atoms' charges, and gives any maximum of the density on a bond between two like atoms of a non-metal or metalloid to those atoms.", "Electrons between the atoms, as in an electride, count as an atom's unless the density has a maximum there.", "The values leave out spin–orbit coupling."], "values": {"mean_charges_e": {"Pd": -0.06, "Ag": 0.17, "Au": -0.23}, "charges_of_unlike_sites_e": {"Au1": -0.28, "Au2": -0.21}, "mean_basin_volumes_Å3": {"Pd": 16.5, "Ag": 16.0, "Au": 19.3}}, "structure": {"cell": {"a": 9.273, "c": 2.765}, "sites": [["Pd", "2c", "1/3", "2/3", 0], ["Ag", "6l", 0.1678, 0.3356, 0], ["Au", "1b", 0, 0, 0.5], ["Au", "3g", 0.5, 0, 0.5]], "relaxed_in": "r²SCAN", "starting_structure": "a calculated one from the Alexandria database"}, "ground_state": {"method": "r²SCAN", "program": "our DFT code", "energy_above_hull_meV_per_atom": 93, "magnetic_order": "none"}, "run_times": {"this_property": ["Our DFT code, r²SCAN single point with Bader charges (12 atoms, 486 k-points): 58 s on 4 vCPUs (Intel Xeon)."]}}